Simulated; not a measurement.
{"formula": "SrIBr", "space_group": "C2/m", "property": "refractive index and optical absorption", "method": {"name": "r²SCAN+rVV10 by independent particles, moved to HSE06's gap, without excitons, local fields, phonons or spin–orbit coupling", "program": "dft", "known_error": "In our tests on 54 crystals with direct gaps over 1.2 eV, it missed the refractive index measured below the gap by 3% on average, while Abbe numbers were about a quarter too high, and absorption near the edge was often only half the measured."}, "notes": ["Local fields would lower the index and the absorption most for light polarised perpendicular to its layers. In our tests on four layered semiconductors, that index less the one within the layers was 0.2 to 0.6 too high, so a large birefringence may be half the real one, and a small one many times too small or of the wrong sign. If p, d or f levels of I form a band edge, spin–orbit coupling mixes them, which can shrink the spread between polarisations.", "The onsets rest on HSE06's gap, which is too narrow in such halides, and leave out excitons, which lower a real edge and so take back part of that error. In our tests on five, that gap lay from 1.5 eV under the measured edge of absorption to 0.3 above it.", "The remaining notes are on the crystal's structure and ground state.", "The gap of a halide in r²SCAN+rVV10 is typically 25 to 35% too narrow, by our tests.", "With spin–orbit coupling a gap in r²SCAN+rVV10 is usually too narrow, so it needn't be nearer the real one than the gap without."], "caution": "Some of these results are doubtful; see the notes after them.", "values": {"refractive_index_at_long_wavelengths": 1.81, "electronic_permittivity": 3.27, "refractive_index_at_589_nm": 1.85, "refractive_index_at_589_nm_by_polarisation": {"nearly perpendicular to the bc plane": 1.83, "at 3° from c": 1.86, "along b": 1.86}, "birefringence_at_long_wavelengths": 0.03, "birefringence_at_589_nm": 0.033, "abbe_number": 28, "onset_of_direct_absorption_at_1_per_μm_eV": 5.3, "onset_above_band_gap_eV": 0.22, "onset_of_direct_absorption_at_10_per_μm_eV": 5.68, "direct_absorption_at_589_nm_per_μm": 0, "efficiency_of_an_ideal_solar_cell_0.5_μm_thick_by_direct_absorption_percent": 0.0}, "structure": {"cell": {"a": 15.877, "b": 4.663, "c": 8.015, "beta": 123.41}, "sites": [["Sr", "4i", 0.251, 0, 0.2439], ["I", "4i", 0.1108, 0, 0.4277], ["Br", "4i", 0.3642, 0, 0.0359]], "relaxed_in": "r²SCAN+rVV10", "starting_structure": "a calculated one from the Alexandria database"}, "ground_state": {"method": "r²SCAN+rVV10", "program": "dft", "energy_above_hull_meV_per_atom": 71, "magnetic_order": "none"}, "notes_on_the_results": {"notes": ["Every transition is moved up by 0.48 eV, which makes the least direct gap 5.08 eV, as in HSE06. That is also its band gap.", "The transition across r²SCAN+rVV10's least direct gap, at Γ, is allowed: its Kane energy 2|p|²/m is 2.22 eV, as a mean over polarisations.", "Some polarisation reaches 1 per μm at 5.11 eV, and at 5.51 eV all of them do, a spread of 0.40 eV. The first polarisation lies nearly perpendicular to the bc plane and the last at 7° from c, 90° apart.", "Up to 12 eV, the mean ε₂, smoothed by 0.1 eV, has peaks of 4.5 at 6.6 eV and 6.1 at 8.6 eV.", "Spin–orbit coupling, which is left out, narrows the least direct gap by 0.23 eV, and may move the onsets by as much.", "The remaining notes are on the crystal's structure and ground state.", "The crystal lies 71 meV per atom above another structure of this formula, one from our own calculations in space group Pnma."]}, "run_times": {"this_property": ["HSE06 single point with band energies (6 atoms, 30 k-points, bands at 6 k-points): 14 s on 16 vCPUs (Intel Xeon).", "r²SCAN+rVV10 single point with independent-particle optics (6 atoms, 72 k-points, 36-point k-mesh for the optics, 86 bands, k·p interpolation between the k-points): 27 s on 4 vCPUs (AMD EPYC).", "r²SCAN+rVV10 single point with independent-particle optics (6 atoms, 72 k-points, 1 k-point for the optics, 33 empty bands): 16 s on 4 vCPUs (AMD EPYC).", "Together these used 6.6 vCPU-minutes."]}}